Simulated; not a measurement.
{"film": "amorphous In₂O₃", "guest": "Ta", "method": "Plane-wave PAW DFT in our DFT code, at Γ, in fixed periodic cells with one added atom of the guest. Many starts were proposed by a learned potential, and r²SCAN found every structure here, with a cutoff of 330 eV, coarse grids and a held total spin. Energies are single points at those structures, with a free spin and the program's search for lower electronic states, in r²SCAN, r²SCAN+rVV10 and PBEsol at 570 eV, and in HSE06 and DD-PBE0 at 510 eV. (The cutoffs are smooth, and the program's warnings quote their upper ends, 10% higher.) Another method may prefer another site, spin or path than r²SCAN's. DD-PBE0 is PBE0 with 1/ε∞ of exact exchange, here 0.23. A full shell with a wide gap was tested for a magnetic state only in r²SCAN. There is no spin–orbit coupling, and no thermal or zero-point term. A cell's highest filled and lowest empty Kohn–Sham levels are given where they lie at the guest, shifted for its images, which can put them outside the gap.", "cells": "The film is modelled by 6 periodic cells, with no surface, which were chosen from 8 for a low energy and a wide gap. First the learned potential PET-MAD-S 1.6 quenched them from the melt at a median rate of about 60 K/ps, with springs to keep hot anions from pairing. r²SCAN, in an earlier build of our DFT code, then aged each by keeping whichever of over 100 local disturbances lowered it, and r²SCAN+rVV10 relaxed it to zero stress. This record uses 2 of them.", "check_against_measurements": "We found no measured energy of solution or charge level to check these against. Ten ions' bonds in silica, two silicate glasses and As₂Se₃ were a mean of 3.7% from those in X-ray absorption, and mostly too long, which missed our mark of 3%. The measured ions have compensating charges nearby, which these lack, and six are in a glass of another composition.", "known_errors": "Cells scatter by a median 0.14 eV, and in 10 trials another seed's first search moved the stablest energy by a mean of 0.15 eV (each about 6% of a typical one), and at worst by 0.65 eV. In cells four times as large, 9 energies at charge +1 moved by a mean of 0.02 eV (about 1%), 16 at +2 by 0.10 eV (2%), and 10 at higher charges by 0.25 eV (5%), and at worst by 0.53 eV. About a tenth of charged sites have a potential that is centred away from the guest, and can be further off. VASP's r²SCAN, at the same structures, differed from 21 energies of solution by a mean of 0.04 eV (1.5%). A search twice as hard found a site over 0.1 eV lower for 16 of 81 charges, and ended that much higher for 3. Real films have rarer and deeper sites, and other defects, than a few small cells do, and their density may differ.", "film_alone": {"atoms_in_a_cell": {"In": 42, "O": 63}, "density_g_per_cm3": 7.13, "r²SCAN_permittivity_at_Γ_as_a_median_of_three_cells": {"static": 15.25, "optical": 4.4}, "gap_at_Γ_eV": {"r²SCAN": 1.14, "r²SCAN+rVV10": 1.1, "PBEsol": 0.56, "HSE06": 2.1, "DD-PBE0": 2.64}}, "definitions": "An energy of solution is that of moving one atom from its own crystal (bcc Ta, relaxed in each semilocal method on a dense mesh), or from the vacuum, to the lowest site found in a cell. Any electrons go to or from the middle of that method's gap. A real contact sets another Fermi level, and each eV higher adds the charge × 1 eV, so a negative energy needn't mean that the metal dissolves. A charge is the whole cell's, and needn't be the guest's oxidation state. Its images are corrected by Kumagai and Oba's scheme. Charges from 0 to +5 were tried. A learned potential relaxed over 100 starts in a cell, in its voids and its bonds, and at each charge r²SCAN relaxed the lowest few and some others. In cell 1 r²SCAN also started from low sites found there for V. The guest replaces no atom, so a slow reaction with the film could end lower. A charge has values only if r²SCAN leaves no loose electron, hole or spin in the film in at least half of the cells, though the film's own bonds may take up or give a pair of electrons. A level under 0 or over the gap lies in a band. Two of the film's atoms count as bonded up to 0.33 Å over their covalent radii's sum, unless both are Si, Ge, B or P and they share two or more N, O or C neighbours. A bond is listed as broken or made only if their distance also changes by over 0.5 Å, and a metal's contacts with metals, Si or Ge aren't listed.", "stablest_charge_at_mid-gap": {"r²SCAN": "+5", "r²SCAN+rVV10": "+5", "PBEsol": "+5", "HSE06": "+5", "DD-PBE0": "+5"}, "its_mean_energy_of_solution_eV": {"from_its_crystal": {"r²SCAN": -9.34, "r²SCAN+rVV10": -9.58, "PBEsol": -9.54}, "from_the_free_atom": {"r²SCAN": -17.26, "r²SCAN+rVV10": -17.88, "PBEsol": -18.47, "HSE06": -18.3, "DD-PBE0": -18.33}}, "references'_moments_μB": {"the_free_atom": 3.0}, "methods_agree_on": {"the_sign_from_its_crystal": true, "the_sign_from_the_free_atom": true}, "by_charge": {"+5": {"mean_from_its_crystal_eV": {"r²SCAN": -9.34, "r²SCAN+rVV10": -9.58, "PBEsol": -9.54}, "mean_from_the_free_atom_eV": {"r²SCAN": -17.26, "r²SCAN+rVV10": -17.88, "PBEsol": -18.47, "HSE06": -18.3, "DD-PBE0": -18.33}, "r²SCAN_lowest_sites": {"cell 1": {"from_its_crystal_eV": -9.34, "charge_correction_in_that_eV": 1.95, "film's_bonds_changed": {"broken": {"In–O": 42}, "made": {"In–O": 38}}, "neighbours_Å": "O 1.88, O 1.90, O 1.95, O 2.01, O 2.13, O 2.15", "guest's_Bader_charge_e": 3.03, "cell's_moment_μB": 0, "atoms_within_3.6_Å_of_the_guest_xyz": "O -0.85 -1.68 0.06; O 1.71 -0.56 0.61; O -0.53 0.59 1.78; O 0.75 -0.41 -1.82; O -1.99 0.56 -0.54; O 0.41 1.98 -0.74; In -1.42 2.11 -1.86; In 2.78 -1.05 -1.25; In -1.00 2.64 1.95; In 2.11 -0.99 2.60; In -0.17 -3.29 -1.19; In -3.31 0.30 1.19"}}}}, "charges_with_no_value": {"0": "In r²SCAN an electron lies in the film, away from the guest, in most or all of the cells.", "+1": "In r²SCAN an electron lies in the film, away from the guest, in most or all of the cells.", "+2": "In r²SCAN an electron lies in the film, away from the guest, in most or all of the cells.", "+3": "In r²SCAN an electron lies in the film, away from the guest, in most or all of the cells.", "+4": "In r²SCAN an electron lies in the film, away from the guest, in most or all of the cells."}, "doubts": ["Some of these results are doubtful; see the notes after them."], "notes_on_the_results": {"doubts": ["The search found the cell lower at mid-gap at charge +3 and +4, which has no value."]}, "run_times": ["the guest's starting places, by geometry alone, 2 runs: 4 to 5 s each on 4 vCPUs (AMD EPYC 9755).", "relaxations with a learned potential, and not DFT, 24 runs (106 atoms): 6 to 25 s each on one shared H100.", "relaxations at each charge, in r²SCAN at the searches' cutoff, in our DFT code, 2 runs (106 atoms): 56 to 68 s each on one H100.", "relaxations at each charge, in r²SCAN at the searches' cutoff, in our DFT code, 2 runs (106 atoms): 1 to 72 s each on 4 vCPUs (AMD EPYC 9755).", "single points in r²SCAN, then r²SCAN+rVV10, then PBEsol, with the search for lower states, in our DFT code, 4 runs (105 to 106 atoms): 98 to 216 s each on 8 vCPUs (AMD EPYC, AMD EPYC 9755).", "single points in HSE06, then DD-PBE0, with the search for lower states, in our DFT code, 2 runs (105 atoms): 24 to 28 s each on one H200.", "relaxations of the film with the guest taken out, in r²SCAN at the searches' cutoff, in our DFT code, 2 runs (105 atoms): 107 to 177 s each on 4 vCPUs (AMD EPYC 9755).", "single points in r²SCAN, with the search for lower states, in our DFT code, 2 runs (105 atoms): 46 to 55 s each on 8 vCPUs (AMD EPYC 9755).", "single points in HSE06, then DD-PBE0, with the search for lower states, in our DFT code, 2 runs (106 atoms): 28 to 33 s each on one H100.", "the free atom in r²SCAN, in our DFT code (1 atoms): 185 s on 8 vCPUs (Intel Xeon).", "the free atom in r²SCAN+rVV10, in our DFT code (1 atoms): 312 s on 8 vCPUs (Intel Xeon).", "the free atom in PBEsol, in our DFT code (1 atoms): 91 s on 8 vCPUs (AMD EPYC).", "the free atom in HSE06, in our DFT code (1 atoms): 146 s on 8 vCPUs (AMD EPYC).", "the free atom in DD-PBE0, in our DFT code (1 atoms): 282 s on 8 vCPUs (Intel Xeon).", "the guest's own crystal, relaxed in r²SCAN, in our DFT code (1 atoms): 25 s on 8 vCPUs (Intel Xeon).", "the guest's own crystal, relaxed in r²SCAN+rVV10, in our DFT code (1 atoms): 25 s on 8 vCPUs (Intel Xeon).", "the guest's own crystal, relaxed in PBEsol, in our DFT code (1 atoms): 19 s on 8 vCPUs (AMD EPYC)."]}